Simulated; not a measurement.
{"formula": "CsGeI3", "space_group": "R3m", "property": "band gap under pressure", "method": {"name": "r²SCAN+rVV10, from cells of slightly less and more volume with the shape and atoms relaxed, at 0 K", "program": "dft", "known_error": "In our tests of r²SCAN on nine mostly stiff crystals without moments, the gap's dE/d ln V was on average 1.0 eV from the measured one and its dE/dP 7 meV per GPa, though a soft crystal's error per GPa can be many times that."}, "notes": ["The slopes leave out spin–orbit coupling, which can change them."], "caution": "The crystal's structure or ground state is in some doubt; see the notes after the results.", "structure": {"cell": {"a": 8.323, "c": 10.508}, "sites": [["Cs", "3a", 0, 0, 0], ["Ge", "3a", 0, 0, 0.4681], ["I", "9b", 0.1657, 0.8343, 0.3367]], "relaxed_in": "r²SCAN+rVV10", "starting_structure": "a measured one from the Crystallography Open Database"}, "values": {"gap_slope_with_pressure_meV_per_GPa": -381, "gap_slope_with_log_volume_eV": 5.16, "least_direct_gap_slope_with_log_volume_eV": 5.16, "hydrostatic_bulk_modulus_GPa": 13.5}, "ground_state": {"method": "r²SCAN+rVV10", "program": "dft", "energy_above_hull_meV_per_atom": 0, "band_gap_eV": 0.83, "band_gap_with_spin_orbit_eV": 0.73, "magnetic_order": "none"}, "notes_on_the_results": {"notes": ["With 2% less and more volume (steps of 0.02 in ln V), and the shape and atoms relaxed, the pressure changes by +0.29 and −0.25 GPa, which is a bulk modulus of 13.5 GPa. Each 1% of volume changes a by 0.26% and c by 0.48%.", "The r²SCAN+rVV10 gap changes by −104 meV when squeezed and by +102 meV when stretched, so dE/d ln V is 5.16 eV and dE/dP is −380.8 meV per GPa.", "The gap stays direct, so the least direct gap has nearly the same slope.", "The remaining notes are on the crystal's structure and ground state.", "At its size, the gap in r²SCAN+rVV10 is typically 20 to 40% too narrow, by our tests, and can be under half the real one."]}, "run_times": {"this_property": ["r²SCAN+rVV10 relaxation in a fixed cell, 5 runs (5 atoms, 196 k-points): from 12 s (1 step) to 28 s (4 steps) on 4 vCPUs (AMD EPYC), summing to 1.7 min.", "r²SCAN+rVV10 single point with band energies, 3 runs (5 atoms, 108 k-points, bands at 27 k-points): 11 to 12 s each on 4 vCPUs (AMD EPYC), summing to 34 s.", "Together these used 8.9 vCPU-minutes."]}}